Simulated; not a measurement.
{"formula": "SrCaZnP2", "space_group": "Cmc2_1", "property": "point defect", "of": {"defect": "O on P's site", "site": ["P", "4a", 0, 0.4235, 0.7988]}, "method": {"name": "HSE06 supercell at one k-point, with the atoms held where r²SCAN left them after a search in PBEsol, and corrected for its size", "program": "VASP 6.6.1, with our DFT code for the band gap and the permittivities, and pydefect 0.10.1 for the correction"}, "notes": ["Charges from +1 to −1 were calculated, in a supercell of 50 atoms whose images lie 11.0 Å apart. There, at one mean-value k-point, away from Γ, VASP relaxed twelve defect structures with PBEsol, and then, with r²SCAN, the best at each charge that the defect held. A relaxation stops, often at its first step in the second functional, once it is predicted to gain under 4 meV more in the first or 8 meV in the second, and that gain is counted. One that runs out of steps may have up to 50 meV left. The size correction (after Kumagai and Oba) uses a static permittivity of 15.1 to 17.3 by axis. Of two sites it is on the one that is lowest at a charge of +1, by 0.44 eV in PBEsol. Its other charges were started only there, and on another site its levels may differ.", "Only the nearest neighbours are listed, so longer bonds may be left out.", "A shallow level's depth isn't the hybrid's own, since the model takes its mass and permittivity from the study in r²SCAN."], "values": {"host_band_gap_eV": 1.0, "stable_charges": [1, 0], "further_charges_may_be_stable": true, "transition_levels": [{"charges": "+1/0", "above_valence_band_eV": 0.97, "below_conduction_band_eV": 0.03, "kind": "shallow donor"}]}, "structure": {"cell": {"a": 4.075, "b": 16.369, "c": 7.348}, "sites": [["Sr", "4a", 0, 0.0315, 0], ["Ca", "4a", 0, 0.2065, 0.33], ["Zn", "4a", 0, 0.3789, 0.1061], ["P", "4a", 0, 0.171, 0.7285], ["P", "4a", 0, 0.4235, 0.7988]], "relaxed_in": "r²SCAN", "starting_structure": "a calculated one, made by putting other elements into a structure from the Materials Project or the Crystallography Open Database and relaxing it with the learned potential PET-OMat"}, "ground_state": {"method": "r²SCAN", "program": "our DFT code", "energy_above_hull_meV_per_atom": 62, "magnetic_order": "none"}, "notes_on_the_results": {"notes": ["VASP then ran HSE06 on four of the defect's structures and on the perfect cell, with the atoms held. Those are the states that were stable in r²SCAN or might become so, and the hybrid hasn't tested any other charge. The valence-band top is the perfect cell's highest level, moved by r²SCAN's step from its k-point to the true top, and the gap of 1.0 eV is HSE06's by our DFT code.", "As the Fermi level rises through the gap, the defect's charge goes from +1 to 0. (+1/0) is shallow: no deeper state of its electron was found, and a hydrogen-like model with a calculated band mass of 0.54 free-electron masses binds it by roughly 0.029 eV. No negative state was found to be stable in the gap (but no starting structure put a second electron into the first one's distortion).", "Counting from the valence-band top, the study from r²SCAN's energies, in the same gap, has (+1/0) at 0.90 eV. That study's energy at a charge of 0 isn't plain r²SCAN's, whose self-interaction tends to spread a carrier. The trapped electron's energy is taken from its orbital, as calculated in the same structure without that carrier. Not all of that study's levels are settled.", "At a charge of +1, it has 1 Zn at 2.10 Å and 4 Sr at 2.58 to 2.61 Å, where P had 1 Zn at 2.37 Å, 2 Ca at 2.95 Å and 4 Sr at 3.08 Å (of which 2 Ca are now 4.23 to 4.27 Å away and 1 Zn is now 3.87 Å away), and lies 1.3 Å off the site, and one Zn atom has moved 1.0 Å away from the defect's site.", "The remaining notes are on the crystal's structure and ground state.", "The crystal lies 62 meV per atom above another structure of this formula, one from OQMD in space group Cmc2_1 too but with its atoms arranged differently.", "At its size, the gap in r²SCAN is typically 20 to 40% too narrow, by our tests, and can be under half the real one."], "on_the_method": {"known_error": "Twenty donors' levels were 0.13 eV from measured ones on average, but the eight deeper than 0.1 eV were 0.3 off and the worst 1.2."}}, "run_times": {"this_property": ["Our DFT code, r²SCAN single point (10 atoms, 48 k-points): 10 s on 4 vCPUs (AMD EPYC).", "Our DFT code, HSE06 single point with band energies (10 atoms, 80 k-points, bands at 2 k-points): 1.7 min on 16 vCPUs (AMD EPYC).", "Our DFT code, r²SCAN single point with band energies (10 atoms, 80 k-points, bands at 4 k-points): 14 s on 4 vCPUs (AMD EPYC).", "Our DFT code, r²SCAN DFPT Γ-point phonons, permittivity and Born charges with their ground state (10 atoms, 120 k-points, 630-point k-mesh for the density and further k-points of its own for the field's response): 1.8 min on 16 vCPUs (AMD EPYC).", "pydefect, finite-size charge corrections, 15 runs: 2 to 5 s each on 4 vCPUs, summing to 40 s.", "Its runs, timed or not, include those on the perfect crystal, and the semilocal search for the defect's structures."]}}